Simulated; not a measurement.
{"capacitor": "A film of wurtzite AlN (0001), 8 cation planes thick, at the polar bulk's lattice, between Si-ended NiSi₂(111) electrodes", "model": "It's a periodic stack at 0 K, which starts as one domain with abrupt, coherent interfaces, though the search may move their outermost anions. One slab of the electrode joins the film's top to the next image's bottom, which shorts the capacitor. The cell's area is 33.3 Å², each plane has 4 of the film's cations, and the electrodes are strained onto it. Unless a change is named, the film starts stoichiometric, in whole bilayers. Polarisation is counted from the flat, layered form's, so it points to the metal-polar face.", "method": "Plane-wave PAW DFT in VASP 6.6.1 at 520 eV, with 5 irreducible k-points, Gaussian smearing of 0.15 eV and no spin. For each face the learned potential PET-MAD proposed structures, from a basin-hopping search of the registry and the outermost atoms' places, at one orientation of the electrode. Where it found several low ones, they were ranked by three DFT steps each, in a film of 6 cation planes whose middle was held as in the bulk. The whole stack's atoms and its third cell vector were then relaxed in r²SCAN+rVV10, with PET-MAD proposing the steps. Every other method is a single point on that structure. A barrier is the distance from the Fermi level to the film's band edge, extrapolated to its outermost cations along the straight line of the electrostatic potential at its middle's atoms, whose slope is the field. In a polar (001) fluorite that line is fitted with a tail from each face, which falls to 31% a plane, so its field is the one that the middle would have without the faces' distortions. r²SCAN+rVV10's edges are those of a crystal that repeats the film's middle, on a Γ-centred mesh and without spin–orbit coupling. Each other method's edges are those, moved by its difference from r²SCAN+rVV10 in the bulk. r²SCAN+rVV10, PBEsol, LDA and RPBE, whose gaps are too small, are each self-consistent in the whole stack. The values with HSE06's edges keep r²SCAN+rVV10's potential and Fermi level in the stack. The polarisation is the Berry phase of the crystal that repeats the middle, and the displacement field adds the electrons' response to the film's field, by PBEsol's optical permittivity. A layer's offset is null where it lacks a fifth or more of the bulk's anions. A contact is a pair within 1.2 times the sum of its covalent radii, and isn't a bond where anions lie between two metals.", "known_errors": "These ideal interfaces miss our marks against measured ones, which are rough, oxidised and full of defects. Our 52 barriers with HSE06's edges are a mean of 0.6 eV (28%) off, counting three that we couldn't calculate as wholly wrong, and their changes between electrodes 0.47 eV (94%), with 71% of signs right. In GaN the Fermi level always came out too near the valence band, by up to 1.2 eV. In our own tests, HSE06 in the whole stack differed from its edges alone by a mean of 0.15 eV, and by up to 0.7 (25%). An electrode twice as thick moved two stacks' barriers by up to 0.07 eV (3%), and Quantum ESPRESSO matched VASP's PBEsol barriers to a mean of 0.01 eV (under 1%). The barriers' changes on switching also miss our mark. Eight are a mean of 0.7 eV (130%) from measured ones, which is worse than guessing no change. SrRuO₃'s screening length on BaTiO₃ is 2.1 and 3.4 times two measured ones. An electrode twice as thick moved two stacks' changes by 0.05 eV (14 and 10%). Faces of nearly the same energy can have very different barriers, and the search can miss a lower one. Between HfO₂, Hf₀.₅Zr₀.₅O₂ and ZrO₂ on one electrode, beyond the usual shift between those films, 30% of the barriers differed by over 0.25 eV (14% of their mean), and the worst by 2.5 eV, which can reverse the change on switching. So such a difference may come from the face that was found, and not from the film or electrode.", "numerical_checks": "The relaxation took 7 DFT points, and left a largest force of 0.021 eV/Å. A single point with spin ended with no moment over 0.05 µB. A finer k-mesh moves PBEsol's barriers by up to 0.046 eV (1.1% of its gap), and the voltage across the film from 0.900 to 0.858 V (by 5%).", "doubts": ["The electrode is strained by up to 5.8%.", "Some of these results are doubtful; see the notes after them."], "the_film's_bulk": {"lattice": "stress-free", "atoms_in_its_cell": 4, "that_cell's_r²SCAN+rVV10_edges_A": [3.101, 3.101, 4.968], "angles_deg": [90.0, 90.0, 120.0], "gaps_eV": {"r²SCAN+rVV10": 4.93, "PBEsol": 4.22, "LDA": 4.32, "RPBE": 4.34, "TASK": 6.01, "HSE06": 5.67}, "the_polar_phase's_r²SCAN+rVV10_polarisation_across_the_film_uC_per_cm2": 135.2, "its_PBEsol_optical_permittivity": 4.7}, "the_electrodes": {"crystal": "fluorite-type NiSi₂", "face": "Si-ended NiSi₂(111)", "r²SCAN+rVV10_bulk_a_b_c_A": [5.373, 5.373, 5.373], "principal_strains_to_fit_the_film_percent": [-5.8, -5.8], "atomic_planes": 9, "atoms_in_its_first_plane": {"Si": 3}}, "on_switching": {"about": "The downward state is the upward one inverted. Each polarity has its own lowest interfaces, so these include any change in their bonding or registry, which a real electrode may not follow. The effective screening length is ε₀ times the barrier's change over the displacement field's, and is negative where that bonding outweighs the imperfect screening.", "either_electrode": {"electron_barrier_with_the_polarisation_pointing_away_less_towards_it_eV": {"r²SCAN+rVV10": -1.02, "PBEsol": -0.9, "LDA": -0.88, "RPBE": -0.94, "the_methods_agree_in_sign": "yes", "PBEsol_on_a_finer_k-mesh": -0.86}, "r²SCAN+rVV10_effective_screening_length_A": -0.032}}, "polarised_upwards": {"outcome": "It stays polar, with 102% of the bulk's polarisation across its middle.", "between_the_outermost_cation_planes_A": 17.45, "barriers_at_the_bottom_and_top_eV": {"HSE06's edges on r²SCAN+rVV10's line-up": {"for_electrons": [1.94, 2.96], "for_holes": [3.76, 2.74]}, "r²SCAN+rVV10": {"for_electrons": [1.84, 2.86], "for_holes": [3.11, 2.09]}, "PBEsol": {"for_electrons": [1.44, 2.34], "for_holes": [2.8, 1.9]}, "LDA": {"for_electrons": [1.54, 2.42], "for_holes": [2.81, 1.93]}, "RPBE": {"for_electrons": [1.52, 2.46], "for_holes": [2.85, 1.91]}, "PBEsol_on_a_finer_k-mesh": {"for_electrons": [1.49, 2.35], "for_holes": [2.75, 1.9]}}, "upward_field_in_the_film_MV_per_cm": {"r²SCAN+rVV10": 5.8, "PBEsol": 5.2, "LDA": 5.0, "RPBE": 5.4}, "r²SCAN+rVV10_in_the_middle": {"upward_polarisation_of_its_structure_at_no_field_uC_per_cm2": 137.9, "upward_displacement_field_uC_per_cm2": 140.3, "strain_across_the_film_percent": 0.3}, "r²SCAN+rVV10_cation_planes_from_the_bottom": {"height_A": [0.0, 2.49, 4.98, 7.47, 9.97, 12.45, 14.95, 17.45], "cations'_offset_above_their_layer's_anions_A": [0.58, 0.6, 0.6, 0.6, 0.6, 0.6, 0.6, 0.62], "that_offset_in_the_bulk_A": [0.59, 0.59, 0.59, 0.59, 0.59, 0.59, 0.59, 0.59], "states_at_the_Fermi_level_per_eV_and_cation": [0.0018, 0.00024, 2.4e-05, 5.1e-06, 2.9e-05, 0.00017, 0.0026, 0.024], "cations'_mean_Bader_charge_e": [2.39, 2.4, 2.4, 2.4, 2.4, 2.4, 2.4, 2.29]}, "r²SCAN+rVV10_interfaces": {"bottom": {"outermost_cations_to_the_electrode's_first_plane_A": 2.39, "that_plane's_buckling_A": 0.02, "outermost_non-metals'_heights_beyond_those_cations_A": {"N": [0.39, 0.64, 0.64, 0.65]}, "contacts_from_the_film_to_the_electrode": [{"pair": "N–Si", "per_nm2": 9.0, "shortest_and_mean_A": [1.84, 1.85]}, {"pair": "N–Ni", "per_nm2": 3.0, "shortest_and_mean_A": [1.99, 1.99]}, {"pair": "Al–Si", "per_nm2": 9.0, "shortest_and_mean_A": [2.71, 2.74]}], "Bader_charge_of_the_electrode's_nearer_half_e_per_nm2": 6.08, "outermost_non-metals'_mean_Bader_charges_e": {"N": -2.31}, "search": "PET-MAD relaxed 192 structures, and DFT tried 4. In J/m² over the chosen one they had 0.20, 0.00, 0.16, 0.17 in r²SCAN+rVV10, roughly, and -0.08, 0.00, 0.01, 0.02 on PET-MAD."}, "top": {"outermost_cations_to_the_electrode's_first_plane_A": 2.37, "that_plane's_buckling_A": 0.02, "outermost_non-metals'_heights_beyond_those_cations_A": {"N": [-0.65, -0.61, -0.61, -0.61]}, "contacts_from_the_film_to_the_electrode": [{"pair": "Al–Ni", "per_nm2": 3.0, "shortest_and_mean_A": [2.47, 2.47]}, {"pair": "Al–Si", "per_nm2": 9.0, "shortest_and_mean_A": [2.52, 2.52]}], "Bader_charge_of_the_electrode's_nearer_half_e_per_nm2": -5.86, "outermost_non-metals'_mean_Bader_charges_e": {"N": -2.39}, "search": "Of 192 structures relaxed on PET-MAD, no other was distinct and low enough to try in DFT."}}, "r²SCAN+rVV10_structure": {"formula": "Al32N32Si18Ni9", "cell_A": [[6.201, 0.0, 0.0], [-3.101, 5.371, 0.0], [-2.768, -1.573, 30.626]], "only_these_atoms_are_printed": "those from 0.7 Å inside the outermost cations' planes to 3.7 Å outside", "atoms_x_y_z_A": "Ni -0.15 1.87 -3.67; Ni 2.95 0.11 -3.49; Si 1.71 1.60 -2.41; Si -0.88 3.68 -2.39; Si 4.89 0.41 -2.38; Ni 2.97 3.77 -2.38; N 1.44 1.13 -0.65; N -0.28 3.68 -0.64; N 4.55 0.93 -0.64; N 2.94 3.71 -0.39; Al 2.94 0.12 -0.06; Al 1.35 2.89 0.01; Al 6.13 0.12 0.02; Al 4.44 2.74 0.02; N 6.04 0.11 16.80; N 4.52 2.76 16.84; N 2.89 0.11 16.84; N 1.41 2.84 16.84; Al 1.35 1.04 17.42; Al 4.48 0.97 17.42; Al 2.98 3.70 17.42; Al -0.16 3.70 17.55; Si 4.16 0.19 19.81; Si 0.88 1.64 19.82; Si 3.73 3.74 19.83; Ni -0.15 3.68 20.03; Ni 2.90 1.88 20.95"}}, "notes_on_the_results": {"doubts": ["In this stack, the bottom electrode's plane 3, counted from the film, slid over the next by 0.6 Å, out of its crystal's stacking.", "In this stack, the bottom electrode's planes 2 and 5, counted from the film, rearranged, with atoms up to 0.6 Å (rms) from its crystal's sites.", "In this stack, the top electrode's plane 3, counted from the film, slid over the next by 0.7 Å, out of its crystal's stacking.", "In this stack, the top electrode's planes 2 and 5, counted from the film, rearranged, with atoms up to 0.5 Å (rms) from its crystal's sites."]}, "run_times": ["r²SCAN+rVV10 relaxation of the film's bulk crystal in VASP (4 atoms): 126 s on 32 vCPUs (AMD EPYC).", "r²SCAN+rVV10, PBEsol, LDA, RPBE, TASK band edges of the film's bulk crystal in VASP (4 atoms): 22 s on 32 vCPUs (AMD EPYC).", "HSE06 band edges of the film's bulk crystal in VASP (4 atoms): 49 s on 32 vCPUs (AMD EPYC).", "r²SCAN+rVV10 Berry phases and PBEsol optical permittivity of the film's bulk crystal in VASP (4 atoms): 206 s on 32 vCPUs (Intel Xeon).", "r²SCAN+rVV10 relaxation of an electrode's bulk crystal in VASP (12 atoms): 1,356 s on 16 vCPUs (AMD EPYC).", "search for an interface's structure with the learned potential PET-MAD, 2 runs (59 atoms): 363 to 370 s each on 32 vCPUs (AMD EPYC).", "first relaxation of a capacitor with the learned potential PET-MAD, 5 runs (75 to 91 atoms): 13 to 20 s each on 8 vCPUs (AMD EPYC, Intel Xeon).", "r²SCAN+rVV10 relaxation of a capacitor in VASP, with steps from PET-MAD, 5 runs (75 to 91 atoms): 663 to 1,537 s each on 32 vCPUs (AMD EPYC, Intel Xeon).", "r²SCAN+rVV10 single point of a capacitor in VASP, with Bader charges by critic2 (91 atoms): 386 s on 32 vCPUs (AMD EPYC).", "PBEsol, LDA, RPBE single points of a capacitor in VASP (91 atoms): 318 s on 32 vCPUs (AMD EPYC).", "PBEsol single point of a capacitor in VASP (91 atoms): 405 s on 32 vCPUs (AMD EPYC).", "r²SCAN+rVV10 single point of a capacitor with spin in VASP (91 atoms): 847 s on 32 vCPUs (AMD EPYC).", "single points of a capacitor in VASP, with no result: 448 s on 32 vCPUs (AMD EPYC).", "r²SCAN+rVV10 band edges and Berry phase of a crystal that repeats the film's middle in VASP (4 atoms): 37 s on 32 vCPUs (Intel Xeon)."]}